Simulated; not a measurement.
{"formula": "Y2HfRh5B2", "space_group": "P4/mbm", "property": "relaxed structure and formation energy", "method": {"name": "r²SCAN", "program": "dft", "known_error": "On alloys and other crystals with few anions or none in our tests, it missed measured formation enthalpies by 0.05 eV per atom and volumes by 1.5% on average. Its competing phases and elements may have used any of our builds. Put on one zero, their energies agreed within 0.13 meV per atom in nine of ten, but about one magnetic run in fifty ended in another state."}, "notes": ["A learned potential took the relaxation's first steps, and DFT finished it. No distortion of lower symmetry was looked for, except any that an order of spins or orbitals brings, so the crystal may be unstable against one.", "The values with spin–orbit coupling rest on a further run, with no atom moved. All the others leave it out.", "The hull is built from a list of measured and predicted phases of these elements, in the same method. Most of those were relaxed by a learned potential and then loosely by DFT, which in a few left the potential's cell as it was.", "In our tests the cohesive energies of 22 transition metals missed by 0.4 eV per atom on average, and a compound carries its elements' errors in proportion.", "The states at the Fermi level are averaged over about 0.1 eV.", "A label such as Rh1 counts that element's sites, in the structure's order.", "The formation energy is relative to hcp Y (ferromagnetic in r²SCAN, unlike the real metal; the moments lower that metal by about 40 meV per Y atom), hcp Hf, fcc Rh and α-rhombohedral B.", "Our list of phases has no other structure of this formula, so none was compared."], "structure": {"cell": {"a": 9.625, "c": 3.224}, "sites": [["Y", "4g", 0.175, 0.675, 0], ["Hf", "2a", 0, 0, 0], ["Rh", "2c", 0, 0.5, 0.5], ["Rh", "8j", 0.0706, 0.2248, 0.5], ["B", "4g", 0.3805, 0.8805, 0]], "relaxed_in": "r²SCAN", "before_relaxation": {"source": "a calculated one from the Alexandria database", "space_group": "P4/mbm", "cell": {"a": 9.671, "c": 3.253}, "sites": [["Y", "4g", 0.175, 0.675, 0], ["Hf", "2a", 0, 0, 0], ["Rh", "2c", 0, 0.5, 0.5], ["Rh", "8j", 0.0706, 0.224, 0.5], ["B", "4g", 0.3806, 0.8806, 0]]}}, "values": {"formation_energy_eV_per_atom": -0.889, "energy_above_hull_meV_per_atom": 6, "cohesive_energy_eV_per_atom": 6.31, "band_gap_eV": 0.0, "states_at_fermi_level_per_eV_per_atom": 0.23, "unenhanced_sommerfeld_coefficient_mJ_per_K2_per_mol_of_atoms": 0.54, "density_g_per_cm3": 9.92, "volume_Å3_per_atom": 14.93, "magnetic_order": "none", "formation_energy_with_spin_orbit_eV_per_atom": -0.889, "band_gap_with_spin_orbit_eV": 0.0, "states_at_fermi_level_with_spin_orbit_per_eV_per_atom": 0.23, "dimensions_of_bonding": 3, "is_polar": false, "nearest_neighbours_Å": {"Rh–B": 2.25, "Hf–Rh": 2.78, "Y–B": 2.8}, "neighbours": {"Y": "3 B (1 at 2.80 and 2 at 2.88 Å), 10 Rh (2 at 2.88, 4 at 2.97 and 4 at 3.02 Å), 2 Y at 3.22 Å and 2 Hf at 3.55 Å", "Hf": "8 Rh at 2.78 Å, 2 Hf at 3.22 Å and 4 Y at 3.55 Å", "Rh1": "4 B at 2.29 Å, 4 Rh at 2.73 Å and 4 Y at 2.88 Å", "Rh2": "2 B at 2.25 Å (91° apart), 2 Rh at 2.73 and 2.78 Å, 2 Hf at 2.78 Å and 4 Y (2 at 2.97 and 2 at 3.02 Å)", "B": "6 Rh (4 at 2.25 and 2 at 2.29 Å) and 3 Y (1 at 2.80 and 2 at 2.88 Å) [BRh₆Y₃ tricapped trigonal prism]"}, "lowest_mixture_of_other_formulas": [{"formula": "YRh3B", "space_group": "Pm-3m", "share_of_atoms": 0.375, "formation_energy_eV_per_atom": -0.828, "structure_is_from": "the Materials Project"}, {"formula": "YRh", "space_group": "Pm-3m", "share_of_atoms": 0.25, "formation_energy_eV_per_atom": -0.874, "structure_is_from": "the Materials Project"}, {"formula": "Hf2Rh6B", "space_group": "Fm-3m", "share_of_atoms": 0.225, "formation_energy_eV_per_atom": -0.913, "structure_is_by_analogy": true}, {"formula": "HfB2", "space_group": "P6/mmm", "share_of_atoms": 0.15, "formation_energy_eV_per_atom": -1.07, "structure_is_from": "the Materials Project"}], "energy_above_that_mixture_meV_per_atom": 6}, "notes_on_the_results": {"notes": ["The relaxed crystal is itself among the listed phases, one from Alexandria.", "No lower state came from starting with parallel spins.", "Its electrons could fill whole bands, but these overlap the next by at least 1.69 eV."]}, "run_times": {"relaxation_and_ground_state": ["The learned potential PET-MAD, first guess at the structure, which DFT may not use (20 atoms): 11 s on 4 vCPUs (Intel Xeon).", "r²SCAN single point, 4 runs (20 atoms): from 37 s (108 k-points, light settings) to 73 s (108 k-points, spin-polarised, light settings) on 4 vCPUs (Intel Xeon), summing to 3.2 min.", "r²SCAN single point (20 atoms, 288 k-points): 28 s on 16 vCPUs (Intel Xeon).", "r²SCAN relaxation, 2 runs (20 atoms): 15 s (288 k-points, 4 steps) and 25 s (126 k-points, 6 steps) on 16 vCPUs.", "r²SCAN single point with band energies (20 atoms, 144 k-points, bands at 108 k-points): 30 s on 16 vCPUs (Intel Xeon).", "r²SCAN single point with density of states (20 atoms, 81 k-points, 648-point k-mesh for the density of states): 30 s on 16 vCPUs (Intel Xeon).", "r²SCAN+SOC single point with density of states (20 atoms, 81 k-points, 648-point k-mesh for the density of states): 62 s on 16 vCPUs (Intel Xeon).", "Together these used 64 vCPU-minutes."]}}